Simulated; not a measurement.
{"formula": "AgCd2CoF8", "space_group": "Cmmm", "property": "relaxed structure and formation energy", "method": {"name": "r²SCAN+U (U = 2.3 eV on Co)", "program": "dft", "known_error": "On oxides and halides with a U in our tests, it missed measured formation enthalpies by 0.03 eV per atom and volumes by 1% on average. Its competing phases and elements may have used any of our builds. Put on one zero, their energies agreed within 0.13 meV per atom in nine of ten, but about one magnetic run in fifty ended in another state."}, "notes": ["A learned potential took the relaxation's first steps, and DFT finished it. No distortion of lower symmetry was looked for, except any that an order of spins or orbitals brings, so the crystal may be unstable against one.", "The hull is built from a list of measured and predicted phases of these elements, in the same method. Most of those were relaxed by a learned potential and then loosely by DFT, which in a few left the potential's cell as it was.", "The energies of the metals with a U, and of O₂, F₂ and Cl₂, each have a shift that is fitted to measured formation enthalpies.", "In our tests on fluorides of Cr and Co, the method favoured the metal's higher valence by about 0.2 eV per metal atom, which bears on the energy above the hull.", "A label such as F1 counts that element's sites, in the structure's order.", "The formation energy is relative to fcc Ag, hcp Cd, Co's fitted energy and F₂'s fitted energy.", "Our list of phases has no other structure of this formula, so none was compared.", "r²SCAN+U can choose the wrong magnetic order, or give one to a crystal that really has none."], "caution": "Some of these results are doubtful; see the notes after them.", "structure": {"cell": {"a": 6.948, "b": 7.006, "c": 6.976}, "sites": [["Ag", "2a", 0, 0, 0], ["Cd", "4l", 0, 0.5, 0.2575], ["Co", "2d", 0, 0, 0.5], ["F", "4g", 0.3065, 0, 0], ["F", "4h", 0.2884, 0, 0.5], ["F", "8n", 0, 0.1864, 0.2858]], "relaxed_in": "r²SCAN+U (U = 2.3 eV on Co)", "before_relaxation": {"source": "a calculated one from the Alexandria database", "space_group": "Cmmm", "cell": {"a": 7.091, "b": 7.138, "c": 7.069}, "sites": [["Ag", "2a", 0, 0, 0], ["Cd", "4l", 0, 0.5, 0.2579], ["Co", "2d", 0, 0, 0.5], ["F", "4g", 0.3096, 0, 0], ["F", "4h", 0.2856, 0, 0.5], ["F", "8n", 0, 0.1859, 0.294]]}}, "values": {"formation_energy_eV_per_atom": -2.145, "energy_above_hull_meV_per_atom": 40, "band_gap_eV": 0.0, "states_at_fermi_level_per_eV_per_atom": 0.1, "unenhanced_sommerfeld_coefficient_mJ_per_K2_per_mol_of_atoms": 0.24, "density_g_per_cm3": 5.32, "volume_Å3_per_atom": 14.15, "magnetic_order": "antiferromagnetic", "kind_of_order_is_decided_in_this_method": false, "net_moment_μB_per_formula_unit": 0.0, "dimensions_of_bonding": 3, "is_polar": false, "nearest_neighbours_Å": {"Co–F": 1.98, "Ag–F": 2.13, "Cd–F": 2.21}, "neighbours": {"Ag": "6 F (2 at 2.13 and 4 at 2.38 Å)", "Cd": "6 F (2 at 2.21 and 4 at 2.24 Å) [CdF₆ octahedron, angles 74 to 102°]", "Co": "6 F (4 at 1.98 and 2 at 2.00 Å) [CoF₆ octahedron, angles 82 to 98°]", "F1": "1 Ag at 2.13 Å and 2 Cd at 2.24 Å", "F2": "1 Co at 2.00 Å and 2 Cd at 2.24 Å", "F3": "1 Co at 1.98 Å, 1 Cd at 2.21 Å and 1 Ag at 2.38 Å"}, "shortest_distances_of_other_pairs_Å": {"Cd–Cd": 3.38, "Ag–Co": 3.49, "Cd–Co": 3.86, "Ag–Cd": 3.91}, "lowest_mixture_of_other_formulas": [{"formula": "CdF2", "space_group": "Fm-3m", "share_of_atoms": 0.5, "formation_energy_eV_per_atom": -2.509, "structure_is_from": "the Materials Project"}, {"formula": "AgCoF4", "space_group": "P2_1/c", "share_of_atoms": 0.5, "formation_energy_eV_per_atom": -1.86, "structure_is_by_analogy": true}], "energy_above_that_mixture_meV_per_atom": 40}, "notes_on_the_results": {"notes": ["The states at the Fermi level are averaged over about 0.1 eV. Its bands overlap so little that this average may be what gives it most of them, so they and the Sommerfeld coefficient are only rough.", "Through its 6 F, Ag shares edges with 2 Co, and corners with 8 Cd. Through its 6 F, Cd shares edges with 2 Cd, and corners with 4 Ag and 4 Co. Through its 6 F, Co shares edges with 2 Ag, and corners with 8 Cd.", "The magnetic order is undecided, since the lowest states are too close to rank with confidence.", "Occupations of the d shells' natural orbitals, out of 1 for each spin, with U = 2.3 eV on Co: Co, majority 1.00 × 3, 0.99 × 2 and minority 1.00, 0.71, 0.13, 0.11, 0.04.", "The electrons with a U may settle in several states, and this is the lowest that a search found in this cell.", "Any gap is under 0.05 eV, as the valence and conduction bands touch or nearly do. They are at most 0.04 eV apart.", "The crystal comes out as a metal with its U, which suits insulators: a U favours moments, and an order of charges or orbitals that would open a gap can be missed."]}, "run_times": {"relaxation_and_ground_state": ["The learned potential PET-OMat, first guess at the structure, which DFT may not use (12 atoms): 9 s on 4 vCPUs (AMD EPYC).", "r²SCAN+U single point, 9 runs: from 14 s (12 atoms, 108 k-points, light settings) to 39 s (12 atoms, 144 k-points, spin-polarised, light settings) on 4 vCPUs (Intel Xeon), summing to 4.1 min.", "r²SCAN+U single point, 14 runs (spin-polarised): from 11 s (24 atoms, 54 k-points, light settings) to 2.6 min (48 atoms, 144 k-points) on 16 vCPUs, summing to 10 min.", "r²SCAN+U search for the lowest filling of the orbitals, 2 runs (spin-polarised, light settings): 52 s (24 atoms, 12 k-points) and 94 s (12 atoms, 16 k-points) on 4 vCPUs (Intel Xeon).", "r²SCAN+U relaxation, 3 runs: from 17 s (12 atoms, 216 k-points, 6 steps) to 38 s (24 atoms, 54 k-points, spin-polarised, 5 steps) on 16 vCPUs (Intel Xeon), summing to 90 s.", "r²SCAN+U single point (12 atoms, 108 k-points, spin-polarised, light settings): 62 s on 4 vCPUs (Intel Xeon).", "r²SCAN+U single point, 2 runs (24 atoms, spin-polarised, light settings): 26 s (54 k-points) and 31 s (64 k-points) on 16 vCPUs (Intel Xeon).", "r²SCAN+U single point with band energies, 2 runs (24 atoms, 256 k-points, spin-polarised): 63 s (bands at 16 k-points) and 2.1 min (bands at 203 k-points) on 16 vCPUs (Intel Xeon).", "Together these used 4.7 vCPU-hours."]}}